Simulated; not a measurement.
{"film": "amorphous InGaZnO₄", "defect": "one H in an oxygen vacancy", "method": "Plane-wave PAW DFT in VASP 6.6.1, with the potentials In_d, Ga_d_GW, Zn, O and H, at 450 eV, in a periodic amorphous cell of about 72 metal atoms, made self-consistent at the one k-point (¼, ¼, ¼). Each run begins with a rough one in PBEsol, which in a charged cell gives a BRMIX warning, as it starts from neutral atoms. Every run is a single point at a structure that r²SCAN relaxed in our DFT code, in a cell that a learned potential had quenched. A defect's structure is a minimum from a search about one site. It needn't be the lowest there, nor its charge the stable one. The cell has one defect for about 100 O, and a uniform background cancels any charge. Its O are matched to the perfect film's by the least movement, which also names any vacant site, and a distance from the defect is from the nearest of that site and its H. r²SCAN and LAK are meta-GGAs, and HSE06 is a screened hybrid. A quadrupole coupling, as NMR sees it, is C_Q = eQV_zz/h, where V_zz is the largest principal value in size of the electric field gradient at the nucleus, with the atoms at rest and no spin. η is that tensor's asymmetry, from 0 to 1, and near 1 the sign of C_Q means little. Q is 2.85783 for ²H, −25.58 for ¹⁷O, 772 for ¹¹⁵In, 107 for ⁷¹Ga and 122 for ⁶⁷Zn, in mb (Pyykkö, Mol. Phys. 116, 1328, 2018), the last good to 8%. The cores are frozen, so their polarisation is left out. The atoms described are any H, any hydroxyl's O, the nearest metal to any H on metal and, where electrons are trapped, the nearby metal or pair of metals whose spheres gain most s electrons in r²SCAN. Beside an H, those must also match the metals that hold the electrons in our DFT code. If that leaves no O or no metal, the most changed one is added, which is that within 4 Å whose 1s level the defect moves most, up or down. In, Ga and Zn count as bonded to O within 2.65, 2.35 and 2.5 Å, and to H within 2.45, 2.2 and 2.25, and H to O within 1.3.", "film's_making": "The film is modelled by 8 cubic, periodic and stoichiometric cells of 168 atoms, with no surface and no hydrogen of their own. A learned potential cooled each from a melt, at 10 K/ps from 1,900 to 700 K, at no pressure. r²SCAN relaxed the cells to zero pressure, though a cube keeps a shear stress of about 1 GPa, and aged them: it put a vacancy (neutral, and +2) or a proton at each O, or a hydride beside each metal atom, relaxed, undid that and relaxed again, and kept any form that was over 0.04 eV lower with no O–O or metal–metal bond. A wider search can still find lower ones. A sputtered or ALD film isn't made so, and its structure may differ.", "known_errors": "Against PySCF's r²SCAN with all electrons in 11 small molecules, the gradients at In, Ga and Zn were on average 10 to 12% too small with the usual potentials, and 2 to 4% with semicore ones, which free the next s and p shells. With either they were about 4% too small at O, and 3% too large at H. In four cells of amorphous InGaZnO₄, semicore potentials raised In's by 10%, Ga's by 9% and Zn's by 4%. No value here is corrected for that. In five defects' cells with the usual potentials, a cutoff of 600 eV or four k-points moved an element's in r²SCAN by under 1% on average. No larger cell was tried, and no second code has repeated a film.", "lab_check": "Against seven measured couplings of Zn, Ga and O in crystalline oxides and hydroxides, r²SCAN's median miss was 20%, which misses our bar of 15%, LAK's 20% and HSE06's 18%. r²SCAN's were 20 to 26% too small at three Ga, 43% at the one Zn, and up to 17% too large at three O. With semicore potentials, which we tried afterwards, its median miss was 18%. We found none at In or H, or in a film.", "series": "Quadrupole couplings: single H atoms in oxygen vacancies in amorphous InGaZnO₄", "cell": {"name": "cell 4, site 130", "atoms_with_no_defect": "In24 Ga24 Zn24 O96", "side_Å": 12.96, "film's_density_g/cm³": 5.84}, "charge": "+1", "hydrogen_is": "H on metal", "metals_about_the_vacant_site_in_the_perfect_film": "Ga2Zn", "atoms_within_4_Å_of_the_defect_or_described_below,_by_their_numbers_in_this_cell,_xyz_in_Å": "the vacant site: -0.57 -1.34 0.24; H 167: 0.00 0.00 0.00; Zn 70: 1.45 -0.72 -0.35; Zn 66: -0.37 1.31 0.97; O 154: -2.43 -1.29 0.23; Ga 29: -1.96 -2.52 -1.06; Ga 25: -2.19 -0.97 2.04; O 159: -1.07 -3.73 -0.03; O 96: -0.75 0.10 2.57; O 83: -2.10 1.68 0.22; O 107: 1.16 -0.33 -2.42; O 118: 1.77 -1.54 1.62; O 165: 2.74 0.71 0.03; Ga 47: 0.85 -0.80 3.04; Zn 59: -0.57 -0.36 -3.13; O 143: 2.12 -2.60 -0.98; O 120: -1.70 -1.86 -2.75; O 145: 0.29 3.10 1.21; Ga 32: -2.03 2.25 -1.49; O 133: -2.40 -2.66 2.80; In 19: 0.87 -4.32 -0.60; Zn 57: -2.17 -4.11 1.49; O 85: -0.43 2.79 -2.18; In 21: -3.77 0.41 0.01; O 121: 1.98 0.62 3.33; Zn 50: 0.52 3.86 -0.63; Ga 38: 2.42 -3.23 2.04; O 91: -3.73 0.03 2.20; O 139: -3.22 0.96 -2.16", "nuclei": [{"nucleus": "²H of atom 167", "is": "an H on metal", "neighbours_(and_how_many_O_each_metal_has)": "Zn at 1.65 Å (4 O), Zn at 1.67 Å (3 O); nearest O at 2.68 and 2.70 Å", "C_Q_MHz": {"r²SCAN": 0.072, "LAK": 0.074, "HSE06": 0.075}, "η": {"r²SCAN": 0.26, "LAK": 0.26, "HSE06": 0.27}}, {"nucleus": "¹⁷O of atom 91", "is": "the most changed O within 4 Å", "neighbours_(and_how_many_O_each_metal_has)": "Ga at 1.84 Å (4 O), In at 2.17 Å (6 O), In at 2.22 Å (6 O), In at 2.59 Å (6 O)", "from_the_defect_Å": 3.96, "in_the_perfect_film": "Ga at 1.93 Å (5 O), In at 2.16 Å (6 O), In at 2.20 Å (6 O)", "moved_from_there_Å": 0.36, "in_the_perfect_film_in_r²SCAN": {"C_Q_MHz": 4.4, "η": 0.48}, "C_Q_MHz": {"r²SCAN": 4.38, "LAK": 4.08, "HSE06": 4.59}, "η": {"r²SCAN": 0.11, "LAK": 0.14, "HSE06": 0.08}}, {"nucleus": "⁶⁷Zn of atom 70", "is": "the nearest metal to an H on metal", "neighbours": "O at 1.97, 2.09, 2.13 and 2.16 Å; H at 1.65 Å; nearest metal Zn at 3.03 Å", "from_the_defect_Å": 1.65, "in_the_perfect_film": "O at 1.95, 2.02, 2.13, 2.16 and 2.18 Å; nearest metal In at 3.16 Å", "moved_from_there_Å": 0.24, "in_the_perfect_film_in_r²SCAN": {"C_Q_MHz": -16.2, "η": 0.64}, "C_Q_MHz": {"r²SCAN": -7.8, "LAK": -8.1, "HSE06": -8.4}, "η": {"r²SCAN": 0.42, "LAK": 0.41, "HSE06": 0.43}}], "other_atoms_within_4_Å": {"columns": "the atom (and its neighbours), its distance from the defect in Å, C_Q in MHz in the perfect film in r²SCAN, the same here in r²SCAN, LAK and HSE06, and η here in r²SCAN", "rows": ["Zn 66 (3 O and 1 H, was 4 O) 1.67 23.9 18.7 18.8 19.2 0.71", "O 154 (InGa2, was InGa3) 1.86 2.05 -4.67 -4.44 -4.81 0.85", "Ga 29 (4 O) 2.24 14.6 -21.3 -21.3 -22.4 0.88", "Ga 25 (4 O, was 5 O) 2.45 16.6 9.0 9.0 9.3 0.28", "O 159 (InGaZn) 2.46 4.38 5.31 4.86 5.57 0.30", "O 96 (Ga2Zn2) 2.68 4.09 -2.92 -2.81 -3.03 0.56", "O 83 (InGaZn) 2.70 4.00 4.41 4.14 4.55 0.25", "O 107 (InZn3) 2.71 -2.34 -2.86 -2.76 -2.96 0.62", "O 118 (InGa2Zn) 2.72 3.16 3.15 2.89 3.33 0.32", "O 165 (InGaZn) 2.83 5.10 5.29 4.88 5.53 0.82", "Ga 47 (4 O) 3.18 16.3 -18.1 -18.2 -18.9 0.88", "Zn 59 (3 O) 3.21 53.4 51.4 52.4 52.0 0.30", "O 143 (In2GaZn) 3.21 2.30 2.18 2.04 2.30 0.49", "O 120 (In2GaZn) 3.24 -2.89 -3.17 -3.00 -3.31 0.49", "O 145 (GaZn2, was InGaZn2) 3.34 -3.25 5.34 5.01 5.51 0.63", "Ga 32 (4 O) 3.38 15.7 -15.5 -15.5 -16.3 0.73", "O 133 (Ga2Zn2) 3.41 2.80 3.09 3.04 3.15 0.30", "In 19 (5 O) 3.41 107 154 151 163 0.14", "Zn 57 (4 O) 3.43 16.7 20.1 20.5 20.4 0.41", "O 85 (Ga2Zn) 3.56 4.90 4.92 4.69 5.02 0.48", "In 21 (6 O) 3.66 230 198 196 208 0.58", "O 121 (InGaZn) 3.92 3.32 3.33 3.06 3.54 0.52", "Zn 50 (4 O) 3.95 -25.4 -23.8 -24.0 -24.5 0.74", "Ga 38 (4 O) 3.96 -11.7 -11.5 -11.6 -12.2 0.33", "O 139 (In2GaZn) 3.99 2.51 2.50 2.39 2.52 0.67"]}, "run_times": ["r²SCAN ground state, with core levels and field gradients, in VASP, 2 runs (168 atoms): 769 to 1,881 s each on 16 vCPUs (AMD EPYC, Intel Xeon).", "LAK ground state, with core levels and field gradients, in VASP (168 atoms): 904 s on 16 vCPUs (AMD EPYC).", "HSE06 ground state, with core levels and field gradients, in VASP (168 atoms): 1,869 s on 16 vCPUs (Intel Xeon)."]}